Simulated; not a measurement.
{"series": "Selective deposition: a molecule's loss from a layer of each inhibitor on amorphous Ta₂O₅ with 4.7 OH per nm², by H₂O [water]", "what_changes": "the inhibitor", "about": "These values are gathered from the members' own records, and the series may have further members that aren't given here. A pair of members is compared in the methods that have both. The methods disagree on it if two put it in opposite orders, each by more than any stated margin, and it's otherwise too close to tell if one is within that margin. Signs are counted likewise. A percentage is null where the mean size is within the margin. Agreement between methods doesn't show that they're right.", "quantities": [{"quantity": "the energy of the fastest reaction's top, from the reactants, in eV", "methods_and_checks": ["Each member is the first loss from one small, full layer, of a molecule from its better-held half (or of the nearest pairs, for a disulfide). A molecule's going back as it came is left out of the losses by heat. Which sorts were searched depends on what lies near those molecules, such as a proton of the face's, so a difference between members may be their packings' doing. A lower path, or another reaction altogether, may exist. Plane-wave PAW DFT on slabs in the DFT code. Learned potentials proposed the structures, r²SCAN+rVV10 converged them, and any other method is a single point on those. Energies have no zero-point terms. The fastest of the searched reactions is taken for each member, by transition-state theory at 250 °C and 10 Pa, so its sort can change along the series. No rate can exceed the gas's collisions with a site. A star marks what is bound to the surface, and an amorphous face is one small patch, whose sites may not be typical. A product can fall back until its by-product leaves, or until a further step uses it up, which is assumed to take a second. An H atom that splits off an arriving molecule on a metal is assumed not to return. This method's transition states missed our check against measurements: r²SCAN+rVV10 put 18 of 19, mostly of small molecules on silicon and metals, lower against the gas than experiments do, and was off by 0.38 eV on average (76% of their mean size, or 3.7 decades in a rate at 250 °C), and rev-vdW-DF2 by 0.30 eV (59%). A second check judged r²SCAN+rVV10's mean errors by pass marks that we fixed beforehand. Its measurements are mostly of small molecules, and its desorptions mostly of weakly bound ones, near 200 K. The 55 free-energy barriers to desorption from metals were 22% off, mostly too high, which passes, but is no better than guessing one value for all (rev-vdW-DF2 was 30% off, mostly too low, and misses). Without Au and Ag r²SCAN+rVV10's error is 32%, which would miss. The 31 on bare oxides and graphite were 18% off, which passes (rev-vdW-DF2 was 29% off, and misses). The 20 prefactors of desorption were 1.5 decades off, mostly too high, which only just passes, but is no better than guessing one value for all. The 16 free-energy barriers to a first reaction on metals were 26% off, mostly too low, which misses (rev-vdW-DF2 was 26% off, mostly too low, and misses). The 14 free-energy barriers to a layer's decomposition on metals were 51% off, mostly too high, which misses, and is no better than guessing one value for all (rev-vdW-DF2 was 50% off, and misses). The worst was four times too high, in a perfect layer that left its fragments no free site, and 3 more layers gave no value. The 10 chances that a precursor reacts at a collision were 4.2 decades off, too high in 8, which misses, and is no better than guessing one value for all (rev-vdW-DF2 was 4.0 decades off, too high in 8, and misses). About half of those references are our estimates from the dose that saturates a face, whereas the calculation is for its best site. The 12 chances that H₂ or CH₄ reacts at a collision with a metal were 1.6 decades off, too high in 12, which passes (rev-vdW-DF2 was 1.0 decades off, too high in 10, and passes). The 43 full layers' densities were 27% off, which misses. On metals the outcome was right for 42 of 43 molecules that react on heating, and 18 of 27 that leave whole, which misses. Another 5 of its slowest cases hadn't ended. No rate was checked for a precursor of Mo, Ru or Hf, on a native oxide, or for any precursor on a layer. These are calculated steps on ideal slabs, and no forecast of whether or where a film grows, even where the methods agree. A rule that we built on such steps called 22 of 50 published cases of selective deposition rightly (44%), where always saying “no selectivity” gets 25."], "members": [{"member": "AcOH [acetic acid]", "note": "C₂H₃O₂* + H₂O → AcOH + OH*. Bonds changed as its surface was relaxed, so that may differ from its description. In r²SCAN+rVV10 its products lie 0.89 eV above that top, which can matter more to its rate. The face has rearranged under the bound molecule, in that 2 of its Ta–O bonds parted. The binding includes that, and no barrier to it was searched for. The layer is crowded, in that its weakest molecule gains up to 0.5 eV less than a lone one in r²SCAN+rVV10. Any one molecule's loss can relieve that, so a fast loss may only thin the layer. ", "r²SCAN+rVV10": -0.67, "rev-vdW-DF2": -0.55, "optB88-vdW": -0.61, "HSE06-D3(BJ)": -0.6, "ωB97M-V": -0.57}, {"member": "BuPO₃H₂ [butylphosphonic acid]", "note": "C₄H₁₀O₃P* + H₂O → BuPO₃H₂ + OH*. A path with no barrier was found. Its path starts from a shallow minimum 0.39 eV above the bound molecule in r²SCAN+rVV10, so a molecule that has settled needs at least that much. The layer is crowded, in that its weakest molecule gains 0.7 eV less than a lone one in r²SCAN+rVV10. Any one molecule's loss can relieve that, so a fast loss may only thin the layer."}, {"member": "BuSH [butanethiol]", "note": "C₄H₉S* + H₂O → BuSH + OH*. In r²SCAN+rVV10 its products lie 0.38 eV above that top, which can matter more to its rate. ", "r²SCAN+rVV10": -0.3, "rev-vdW-DF2": -0.2, "optB88-vdW": -0.25, "HSE06-D3(BJ)": -0.09, "ωB97M-V": -0.17}, {"member": "EtOH [ethanol]", "note": "C₂H₅O* + H₂O → EtOH + OH*. In r²SCAN+rVV10 its products lie 0.36 eV above that top, which can matter more to its rate. The layer is crowded, in that its weakest molecule gains 0.4 eV less than a lone one in r²SCAN+rVV10. Any one molecule's loss can relieve that, so a fast loss may only thin the layer. ", "r²SCAN+rVV10": -0.03, "rev-vdW-DF2": 0.04, "optB88-vdW": -0.01, "HSE06-D3(BJ)": 0.12, "ωB97M-V": 0.07}, {"member": "Si(nPr)(OMe)₃ [trimethoxy(propyl)silane]", "note": "C₅H₁₃O₃Si* + H₂O → C₅H₁₄O₃Si + OH*. In r²SCAN+rVV10 its products lie 0.91 eV above that top, which can matter more to its rate. The layer is crowded, in that its weakest molecule gains 0.3 eV less than a lone one in r²SCAN+rVV10. Any one molecule's loss can relieve that, so a fast loss may only thin the layer. ", "r²SCAN+rVV10": 0.55, "rev-vdW-DF2": 0.57, "optB88-vdW": 0.56, "HSE06-D3(BJ)": 0.68}, {"member": "SiMe₂(NMe₂)₂ [bis(dimethylamino)dimethylsilane]", "note": "C₄H₁₂NOSi* + H₂O → C₄H₁₃NOSi + OH*. Another proposed path, which might be lower, came to nothing in DFT. In r²SCAN+rVV10 its products lie 1.07 eV above that top, which can matter more to its rate. The layer is crowded, in that its weakest molecule gains 0.8 eV less than a lone one in r²SCAN+rVV10. Any one molecule's loss can relieve that, so a fast loss may only thin the layer.", "r²SCAN+rVV10": 0.03, "rev-vdW-DF2": 0.08, "optB88-vdW": 0.02, "HSE06-D3(BJ)": 0.11, "ωB97M-V": 0.13}, {"member": "SiMe₃(NMe₂) [(dimethylamino)trimethylsilane]", "note": "C₃H₉OSi* + H₂O → C₃H₁₀OSi + OH*. In r²SCAN+rVV10 its products lie 0.50 eV above that top, which can matter more to its rate. The layer is crowded, in that its weakest molecule gains 0.4 eV less than a lone one in r²SCAN+rVV10. Any one molecule's loss can relieve that, so a fast loss may only thin the layer. ", "r²SCAN+rVV10": 0.16, "rev-vdW-DF2": 0.17, "optB88-vdW": 0.13, "HSE06-D3(BJ)": 0.27, "ωB97M-V": 0.28}, {"member": "aniline", "note": "C₆H₆N* + H₂O → aniline + OH*. In r²SCAN+rVV10 its products lie 0.36 eV above that top, which can matter more to its rate. The layer is crowded, in that its weakest molecule gains 0.3 eV less than a lone one in r²SCAN+rVV10. Any one molecule's loss can relieve that, so a fast loss may only thin the layer. ", "r²SCAN+rVV10": -0.31, "rev-vdW-DF2": -0.22, "optB88-vdW": -0.27, "HSE06-D3(BJ)": -0.2, "ωB97M-V": -0.24}]}, {"quantity": "the fastest reaction's barrier from the bound molecule, in eV", "methods_and_checks": ["Each member is the first loss from one small, full layer, of a molecule from its better-held half (or of the nearest pairs, for a disulfide). A molecule's going back as it came is left out of the losses by heat. Which sorts were searched depends on what lies near those molecules, such as a proton of the face's, so a difference between members may be their packings' doing. A lower path, or another reaction altogether, may exist. Plane-wave PAW DFT on slabs in the DFT code. Learned potentials proposed the structures, r²SCAN+rVV10 converged them, and any other method is a single point on those. Energies have no zero-point terms. The fastest of the searched reactions is taken for each member, by transition-state theory at 250 °C and 10 Pa, so its sort can change along the series. No rate can exceed the gas's collisions with a site. A star marks what is bound to the surface, and an amorphous face is one small patch, whose sites may not be typical. A product can fall back until its by-product leaves, or until a further step uses it up, which is assumed to take a second. An H atom that splits off an arriving molecule on a metal is assumed not to return. This method's transition states missed our check against measurements: r²SCAN+rVV10 put 18 of 19, mostly of small molecules on silicon and metals, lower against the gas than experiments do, and was off by 0.38 eV on average (76% of their mean size, or 3.7 decades in a rate at 250 °C), and rev-vdW-DF2 by 0.30 eV (59%). A second check judged r²SCAN+rVV10's mean errors by pass marks that we fixed beforehand. Its measurements are mostly of small molecules, and its desorptions mostly of weakly bound ones, near 200 K. The 55 free-energy barriers to desorption from metals were 22% off, mostly too high, which passes, but is no better than guessing one value for all (rev-vdW-DF2 was 30% off, mostly too low, and misses). Without Au and Ag r²SCAN+rVV10's error is 32%, which would miss. The 31 on bare oxides and graphite were 18% off, which passes (rev-vdW-DF2 was 29% off, and misses). The 20 prefactors of desorption were 1.5 decades off, mostly too high, which only just passes, but is no better than guessing one value for all. The 16 free-energy barriers to a first reaction on metals were 26% off, mostly too low, which misses (rev-vdW-DF2 was 26% off, mostly too low, and misses). The 14 free-energy barriers to a layer's decomposition on metals were 51% off, mostly too high, which misses, and is no better than guessing one value for all (rev-vdW-DF2 was 50% off, and misses). The worst was four times too high, in a perfect layer that left its fragments no free site, and 3 more layers gave no value. The 10 chances that a precursor reacts at a collision were 4.2 decades off, too high in 8, which misses, and is no better than guessing one value for all (rev-vdW-DF2 was 4.0 decades off, too high in 8, and misses). About half of those references are our estimates from the dose that saturates a face, whereas the calculation is for its best site. The 12 chances that H₂ or CH₄ reacts at a collision with a metal were 1.6 decades off, too high in 12, which passes (rev-vdW-DF2 was 1.0 decades off, too high in 10, and passes). The 43 full layers' densities were 27% off, which misses. On metals the outcome was right for 42 of 43 molecules that react on heating, and 18 of 27 that leave whole, which misses. Another 5 of its slowest cases hadn't ended. No rate was checked for a precursor of Mo, Ru or Hf, on a native oxide, or for any precursor on a layer. These are calculated steps on ideal slabs, and no forecast of whether or where a film grows, even where the methods agree. A rule that we built on such steps called 22 of 50 published cases of selective deposition rightly (44%), where always saying “no selectivity” gets 25."], "members": [{"member": "AcOH [acetic acid]", "note": "C₂H₃O₂* + H₂O → AcOH + OH*. Bonds changed as its surface was relaxed, so that may differ from its description. In r²SCAN+rVV10 its products lie 0.89 eV above that top, which can matter more to its rate. The face has rearranged under the bound molecule, in that 2 of its Ta–O bonds parted. The binding includes that, and no barrier to it was searched for. The layer is crowded, in that its weakest molecule gains up to 0.5 eV less than a lone one in r²SCAN+rVV10. Any one molecule's loss can relieve that, so a fast loss may only thin the layer. ", "r²SCAN+rVV10": 0.38, "rev-vdW-DF2": 0.44, "optB88-vdW": 0.41, "HSE06-D3(BJ)": 0.48, "ωB97M-V": 0.42}, {"member": "BuSH [butanethiol]", "note": "C₄H₉S* + H₂O → BuSH + OH*. In r²SCAN+rVV10 its products lie 0.38 eV above that top, which can matter more to its rate. ", "r²SCAN+rVV10": 0.61, "rev-vdW-DF2": 0.56, "optB88-vdW": 0.57, "HSE06-D3(BJ)": 0.69, "ωB97M-V": 0.72}, {"member": "EtOH [ethanol]", "note": "C₂H₅O* + H₂O → EtOH + OH*. In r²SCAN+rVV10 its products lie 0.36 eV above that top, which can matter more to its rate. The layer is crowded, in that its weakest molecule gains 0.4 eV less than a lone one in r²SCAN+rVV10. Any one molecule's loss can relieve that, so a fast loss may only thin the layer. ", "r²SCAN+rVV10": 0.67, "rev-vdW-DF2": 0.64, "optB88-vdW": 0.66, "HSE06-D3(BJ)": 0.66, "ωB97M-V": 0.73}, {"member": "Si(nPr)(OMe)₃ [trimethoxy(propyl)silane]", "note": "C₅H₁₃O₃Si* + H₂O → C₅H₁₄O₃Si + OH*. In r²SCAN+rVV10 its products lie 0.91 eV above that top, which can matter more to its rate. The layer is crowded, in that its weakest molecule gains 0.3 eV less than a lone one in r²SCAN+rVV10. Any one molecule's loss can relieve that, so a fast loss may only thin the layer. ", "r²SCAN+rVV10": 1.1, "rev-vdW-DF2": 1.07, "optB88-vdW": 1.1, "HSE06-D3(BJ)": 1.19, "ωB97M-V": 1.21}, {"member": "SiMe₂(NMe₂)₂ [bis(dimethylamino)dimethylsilane]", "note": "C₄H₁₂NOSi* + H₂O → C₄H₁₃NOSi + OH*. Another proposed path, which might be lower, came to nothing in DFT. In r²SCAN+rVV10 its products lie 1.07 eV above that top, which can matter more to its rate. The layer is crowded, in that its weakest molecule gains 0.8 eV less than a lone one in r²SCAN+rVV10. Any one molecule's loss can relieve that, so a fast loss may only thin the layer.", "r²SCAN+rVV10": 0.79, "rev-vdW-DF2": 0.65, "optB88-vdW": 0.67, "HSE06-D3(BJ)": 0.76, "ωB97M-V": 0.91}, {"member": "SiMe₃(NMe₂) [(dimethylamino)trimethylsilane]", "note": "C₃H₉OSi* + H₂O → C₃H₁₀OSi + OH*. In r²SCAN+rVV10 its products lie 0.50 eV above that top, which can matter more to its rate. The layer is crowded, in that its weakest molecule gains 0.4 eV less than a lone one in r²SCAN+rVV10. Any one molecule's loss can relieve that, so a fast loss may only thin the layer. ", "r²SCAN+rVV10": 0.95, "rev-vdW-DF2": 0.84, "optB88-vdW": 0.87, "HSE06-D3(BJ)": 0.94, "ωB97M-V": 1.04}, {"member": "aniline", "note": "C₆H₆N* + H₂O → aniline + OH*. In r²SCAN+rVV10 its products lie 0.36 eV above that top, which can matter more to its rate. The layer is crowded, in that its weakest molecule gains 0.3 eV less than a lone one in r²SCAN+rVV10. Any one molecule's loss can relieve that, so a fast loss may only thin the layer. ", "r²SCAN+rVV10": 0.6, "rev-vdW-DF2": 0.57, "optB88-vdW": 0.56, "HSE06-D3(BJ)": 0.58, "ωB97M-V": 0.62}]}, {"quantity": "the fastest reaction's effective free-energy barrier G at 250 °C and 10 Pa, in eV, such that its rate for a site is (kT/h) exp(−G/kT)", "methods_and_checks": ["Each member is the first loss from one small, full layer, of a molecule from its better-held half (or of the nearest pairs, for a disulfide). A molecule's going back as it came is left out of the losses by heat. Which sorts were searched depends on what lies near those molecules, such as a proton of the face's, so a difference between members may be their packings' doing. A lower path, or another reaction altogether, may exist. Plane-wave PAW DFT on slabs in the DFT code. Learned potentials proposed the structures, r²SCAN+rVV10 converged them, and any other method is a single point on those. Energies have no zero-point terms. The fastest of the searched reactions is taken for each member, by transition-state theory at 250 °C and 10 Pa, so its sort can change along the series. No rate can exceed the gas's collisions with a site. A star marks what is bound to the surface, and an amorphous face is one small patch, whose sites may not be typical. A product can fall back until its by-product leaves, or until a further step uses it up, which is assumed to take a second. An H atom that splits off an arriving molecule on a metal is assumed not to return. This method's transition states missed our check against measurements: r²SCAN+rVV10 put 18 of 19, mostly of small molecules on silicon and metals, lower against the gas than experiments do, and was off by 0.38 eV on average (76% of their mean size, or 3.7 decades in a rate at 250 °C), and rev-vdW-DF2 by 0.30 eV (59%). A second check judged r²SCAN+rVV10's mean errors by pass marks that we fixed beforehand. Its measurements are mostly of small molecules, and its desorptions mostly of weakly bound ones, near 200 K. The 55 free-energy barriers to desorption from metals were 22% off, mostly too high, which passes, but is no better than guessing one value for all (rev-vdW-DF2 was 30% off, mostly too low, and misses). Without Au and Ag r²SCAN+rVV10's error is 32%, which would miss. The 31 on bare oxides and graphite were 18% off, which passes (rev-vdW-DF2 was 29% off, and misses). The 20 prefactors of desorption were 1.5 decades off, mostly too high, which only just passes, but is no better than guessing one value for all. The 16 free-energy barriers to a first reaction on metals were 26% off, mostly too low, which misses (rev-vdW-DF2 was 26% off, mostly too low, and misses). The 14 free-energy barriers to a layer's decomposition on metals were 51% off, mostly too high, which misses, and is no better than guessing one value for all (rev-vdW-DF2 was 50% off, and misses). The worst was four times too high, in a perfect layer that left its fragments no free site, and 3 more layers gave no value. The 10 chances that a precursor reacts at a collision were 4.2 decades off, too high in 8, which misses, and is no better than guessing one value for all (rev-vdW-DF2 was 4.0 decades off, too high in 8, and misses). About half of those references are our estimates from the dose that saturates a face, whereas the calculation is for its best site. The 12 chances that H₂ or CH₄ reacts at a collision with a metal were 1.6 decades off, too high in 12, which passes (rev-vdW-DF2 was 1.0 decades off, too high in 10, and passes). The 43 full layers' densities were 27% off, which misses. On metals the outcome was right for 42 of 43 molecules that react on heating, and 18 of 27 that leave whole, which misses. Another 5 of its slowest cases hadn't ended. No rate was checked for a precursor of Mo, Ru or Hf, on a native oxide, or for any precursor on a layer. These are calculated steps on ideal slabs, and no forecast of whether or where a film grows, even where the methods agree. A rule that we built on such steps called 22 of 50 published cases of selective deposition rightly (44%), where always saying “no selectivity” gets 25."], "members": [{"member": "AcOH [acetic acid]", "note": "C₂H₃O₂* + H₂O → AcOH + OH*. Bonds changed as its surface was relaxed, so that may differ from its description. In r²SCAN+rVV10 its products lie 0.89 eV above that top, which can matter more to its rate. In r²SCAN+rVV10 that rate is 10^4.4 s⁻¹. The face has rearranged under the bound molecule, in that 2 of its Ta–O bonds parted. The binding includes that, and no barrier to it was searched for. The layer is crowded, in that its weakest molecule gains up to 0.5 eV less than a lone one in r²SCAN+rVV10. Any one molecule's loss can relieve that, so a fast loss may only thin the layer. ", "r²SCAN+rVV10": 0.89, "rev-vdW-DF2": 0.87, "optB88-vdW": 0.89, "HSE06-D3(BJ)": 0.87, "ωB97M-V": 0.92}, {"member": "BuPO₃H₂ [butylphosphonic acid]", "note": "C₄H₁₀O₃P* + H₂O → BuPO₃H₂ + OH*. A path with no barrier was found. Its path starts from a shallow minimum 0.39 eV above the bound molecule in r²SCAN+rVV10, so a molecule that has settled needs at least that much. In r²SCAN+rVV10 that rate is 10^-4.6 s⁻¹. The layer is crowded, in that its weakest molecule gains 0.7 eV less than a lone one in r²SCAN+rVV10. Any one molecule's loss can relieve that, so a fast loss may only thin the layer.", "r²SCAN+rVV10": 1.83, "rev-vdW-DF2": 1.56, "optB88-vdW": 1.84, "HSE06-D3(BJ)": 1.95, "ωB97M-V": 2.01}, {"member": "BuSH [butanethiol]", "note": "C₄H₉S* + H₂O → BuSH + OH*. In r²SCAN+rVV10 its products lie 0.38 eV above that top, which can matter more to its rate. In r²SCAN+rVV10 that rate is 10^4.2 s⁻¹. ", "r²SCAN+rVV10": 0.92, "rev-vdW-DF2": 1.01, "optB88-vdW": 0.97, "HSE06-D3(BJ)": 1.12, "ωB97M-V": 1.05}, {"member": "EtOH [ethanol]", "note": "C₂H₅O* + H₂O → EtOH + OH*. In r²SCAN+rVV10 its products lie 0.36 eV above that top, which can matter more to its rate. In r²SCAN+rVV10 that rate is 10^1.2 s⁻¹. The layer is crowded, in that its weakest molecule gains 0.4 eV less than a lone one in r²SCAN+rVV10. Any one molecule's loss can relieve that, so a fast loss may only thin the layer. ", "r²SCAN+rVV10": 1.23, "rev-vdW-DF2": 1.3, "optB88-vdW": 1.26, "HSE06-D3(BJ)": 1.38, "ωB97M-V": 1.33}, {"member": "Si(nPr)(OMe)₃ [trimethoxy(propyl)silane]", "note": "C₅H₁₃O₃Si* + H₂O → C₅H₁₄O₃Si + OH*. In r²SCAN+rVV10 its products lie 0.91 eV above that top, which can matter more to its rate. In r²SCAN+rVV10 that rate is 10^-4.7 s⁻¹. The layer is crowded, in that its weakest molecule gains 0.3 eV less than a lone one in r²SCAN+rVV10. Any one molecule's loss can relieve that, so a fast loss may only thin the layer. ", "r²SCAN+rVV10": 1.84, "rev-vdW-DF2": 1.85, "optB88-vdW": 2.0, "HSE06-D3(BJ)": 2.04, "ωB97M-V": 2.0}, {"member": "SiMe₂(NMe₂)₂ [bis(dimethylamino)dimethylsilane]", "note": "C₄H₁₂NOSi* + H₂O → C₄H₁₃NOSi + OH*. Another proposed path, which might be lower, came to nothing in DFT. In r²SCAN+rVV10 its products lie 1.07 eV above that top, which can matter more to its rate. In r²SCAN+rVV10 that rate is 10^-3.1 s⁻¹. The layer is crowded, in that its weakest molecule gains 0.8 eV less than a lone one in r²SCAN+rVV10. Any one molecule's loss can relieve that, so a fast loss may only thin the layer.", "r²SCAN+rVV10": 1.68, "rev-vdW-DF2": 1.59, "optB88-vdW": 2.03, "HSE06-D3(BJ)": 1.9, "ωB97M-V": 1.94}, {"member": "SiMe₃(NMe₂) [(dimethylamino)trimethylsilane]", "note": "C₃H₉OSi* + H₂O → C₃H₁₀OSi + OH*. In r²SCAN+rVV10 its products lie 0.50 eV above that top, which can matter more to its rate. In r²SCAN+rVV10 that rate is 10^0.1 s⁻¹. The layer is crowded, in that its weakest molecule gains 0.4 eV less than a lone one in r²SCAN+rVV10. Any one molecule's loss can relieve that, so a fast loss may only thin the layer. ", "r²SCAN+rVV10": 1.34, "rev-vdW-DF2": 1.35, "optB88-vdW": 1.32, "HSE06-D3(BJ)": 1.46, "ωB97M-V": 1.46}, {"member": "aniline", "note": "C₆H₆N* + H₂O → aniline + OH*. In r²SCAN+rVV10 its products lie 0.36 eV above that top, which can matter more to its rate. In r²SCAN+rVV10 that rate is 10^3.8 s⁻¹. The layer is crowded, in that its weakest molecule gains 0.3 eV less than a lone one in r²SCAN+rVV10. Any one molecule's loss can relieve that, so a fast loss may only thin the layer. ", "r²SCAN+rVV10": 0.96, "rev-vdW-DF2": 1.05, "optB88-vdW": 1.01, "HSE06-D3(BJ)": 1.07, "ωB97M-V": 1.03}]}]}